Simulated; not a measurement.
{"formula": "Sc3MgCu8", "space_group": "P3m1", "property": "Bader charges", "method": {"name": "r²SCAN, with Bader's analysis of the density", "program": "our DFT code", "known_error": "In our tests on over 100 crystals, our DFT code's and VASP's mean charges of an element differed by 0.01 e in the median, and by about 0.3 e at most, in perchlorates, where our DFT code's match a calculation with all the electrons."}, "notes": ["Sites are numbered by element in the order of the structure's list, and are given only where an element's atoms differ by 0.05 e or more.", "A Bader charge is not an oxidation state: in a salt it's usually smaller, and in an alloy it also counts how the atoms share the space.", "Our own script averages the atoms' charges, and gives any maximum of the density on a bond between two like atoms of a non-metal or metalloid to those atoms.", "Electrons between the atoms, as in an electride, count as an atom's unless the density has a maximum there."], "values": {"mean_charges_e": {"Sc": 1.51, "Mg": 1.53, "Cu": -0.76}, "charges_of_unlike_sites_e": {"Cu1": -0.75, "Cu2": -0.81, "Cu3": -0.75, "Cu4": -0.75}, "mean_basin_volumes_Å3": {"Sc": 11.6, "Mg": 6.2, "Cu": 16.7}}, "structure": {"cell": {"a": 4.986, "c": 8.102}, "sites": [["Sc", "1a", 0, 0, 0], ["Sc", "1a", 0, 0, 0.3841], ["Sc", "1b", "1/3", "2/3", 0.521], ["Mg", "1b", "1/3", "2/3", 0.8936], ["Cu", "1c", "2/3", "1/3", 0.4459], ["Cu", "1c", "2/3", "1/3", 0.9469], ["Cu", "3d", 0.4979, 0.5021, 0.1989], ["Cu", "3d", 0.8344, 0.1656, 0.6978]], "relaxed_in": "r²SCAN", "starting_structure": "a calculated one from the Alexandria database"}, "ground_state": {"method": "r²SCAN", "program": "our DFT code", "energy_above_hull_meV_per_atom": 8, "magnetic_order": "none"}, "run_times": {"this_property": ["Our DFT code, r²SCAN single point with Bader charges (12 atoms, 600 k-points): 70 s on 4 vCPUs (AMD EPYC)."]}}